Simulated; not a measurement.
{"material": "amorphous SiO₂/largely crystalline HfO₂ with an oxide layer of 75% Mo and 25% Sc", "family": "dipole layers between amorphous silica and largely crystalline hafnia", "design": {"dopant": "Sc", "codopant": "Mo", "share": 75}, "added_cations_1e14_per_cm2": {"Mo": 5.44, "Sc": 1.81}, "method": "Learned potentials made this structure. NEP89 quenched the two films, and PET-MAD relaxed them, and then, with every mass set to 25 u, melted the middle of the stack at 5000 K, held it at 3200 K for 4.5 ps, cooled it to 1400 K in 9 ps and then to 100 K, and relaxed it. r²SCAN at 500 eV (PAW, Γ point, dipole correction) then relaxed it for up to 12 steps, towards 0.12 eV/Å. Atoms tagged 0 stayed where the potentials put them, and those tagged 2 moved as one body. The undoped stacks' and crystalline oxides' values were calculated beforehand in the DFT code, with the same PAW files. A threshold shift is the vacuum step of a blank, which is the same stack with a layer of HfO₂, less this stack's.", "check_against_measurements": "This method missed its check: for six elements, differences between mean shifts were 0.32 V off, where 0.25 was allowed and predicting no change gives 0.44. That supports a large change's direction, and not its size. The other quantities are unchecked. No measured shift was compared for Mo. Measured with Sc alone, in other stacks: −0.05 V for a whole film of its oxide, with fixed charge taken out (Adachi et al., ECS Transactions 11(4), 157, 2007).", "limits": "There is no silicon channel, gate metal or fixed charge, and the layer was put at the interface by hand. The potentials have no explicit long-range electrostatics. PET-MAD's energies favour large dipoles more than r²SCAN's do, so it probably exaggerates differences between layers. The slab's free faces can set its gap. The melt's height is fixed by an assumed volume for each oxide, which the added thickness mostly repeats.", "note": "This is one small glass. Its step scatters from glass to glass by 0.6 to 1.2 V, depending on the layer, so only the mean of many is a prediction. A state's shares are as the DFT code divides it among the atoms, and another division would give other shares.", "zero_of_the_shifts": "The blank only adds HfO₂ to HfO₂, which should shift nothing, yet its vacuum step lies 0.26 ± 0.05 V from that of the stack with no layer, for an unknown cause. So the zero of these shifts is unsure by about that much, and those from the blank were mostly more negative than the measured ones. This layer's mean shift is negative from the blank and positive from the stack with no layer, so the calculation doesn't show which way it moves a threshold.", "threshold_shift_of_all_cells_V": {"mean": -0.142, "standard_error": 0.07, "cells": 127, "mean_from_the_stack_with_no_layer": 0.121}, "r2SCAN": {"vacuum_step_hafnia_less_silica_eV": -1.484, "slab_gap_eV": 2.829, "highest_filled_state_shares": {"O": 0.95, "Si": 0.0, "Hf": 0.03, "Sc": 0.01, "Mo": 0.01}, "lowest_empty_state_shares": {"O": 0.38, "Si": 0.01, "Hf": 0.01, "Sc": 0.02, "Mo": 0.58}, "threshold_shift_V": 0.382, "largest_force_left_eV_per_angstrom": 0.071, "dopants": {"Mo": {"effective_coordination_number": 3.81, "oxygen_bond_angstrom": 1.78, "share_of_its_oxygens_on_Si": 0.13, "share_of_its_oxygens_on_Hf": 0.35}, "Sc": {"effective_coordination_number": 5.12, "oxygen_bond_angstrom": 2.075, "share_of_its_oxygens_on_Si": 0.09, "share_of_its_oxygens_on_Hf": 0.55}}, "Si_O_Si_bridges": 46, "oxygens_on_one_Si": 4, "O_O_bonds": 0}, "structure_from_the_learned_potentials": {"cell_angstrom": [10.5, 10.5, 30.0], "elements": "O Si O Si O O Si Si O Si O Si O O O O Si O O O O Si Si O O O Si O O O O O Si O O O O Si O O O O Si O O Si Si Si O O O Si O O Si O O O O O O Si Si O O O O O Si Si Si Si O O O O O Hf O Hf O Hf O O O O Hf O O O Hf O O O Hf Hf O O O O O Hf O O O Hf O O O O O Hf Hf Hf Hf Hf Hf O O Hf O O O O Hf Hf O Hf O O Hf O Hf O O O O Hf Hf Hf O O O O O O Sc O O Mo O O O Mo Mo O O O O O O O Mo O O O O O Mo Sc O O Mo", "tags": "11000111100000111010100001100110101010001001010000001100100111111111110012121112111122121221121111122122122212211212212221221212222211112212121111111111111111111111111111111", "positions_angstrom": [[4.051, 1.198, 15.925], [6.907, 2.181, 11.073], [5.775, 4.204, 5.421], [0.482, 7.724, 6.065], [7.397, 4.171, 7.431], [2.749, 3.788, 9.887], [5.242, 0.231, 10.012], [1.895, 9.449, 11.938], [6.8, 3.448, 12.058], [7.151, 4.893, 5.984], [1.87, 5.605, 8.3], [2.647, 4.184, 8.31], [4.549, 8.046, 6.323], [10.038, 4.964, 7.296], [6.951, 2.635, 9.515], [6.852, 5.374, 10.371], [6.156, 6.693, 9.778], [0.224, 9.252, 5.52], [7.378, 7.801, 9.763], [6.677, 8.81, 7.435], [5.573, 1.268, 11.207], [1.114, 0.074, 5.973], [10.056, 5.0, 5.665], [2.691, 8.866, 8.226], [0.391, 0.531, 7.341], [0.993, 4.768, 11.718], [2.481, 4.169, 11.453], [0.072, 7.45, 7.64], [1.223, 1.496, 5.192], [10.139, 5.908, 9.784], [0.349, 1.619, 12.116], [8.544, 4.627, 5.161], [3.102, 9.848, 9.437], [0.797, 4.043, 5.185], [2.671, 2.835, 12.337], [3.434, 2.932, 5.476], [6.703, 10.323, 9.446], [5.918, 7.465, 6.954], [4.088, 4.281, 7.575], [10.306, 6.548, 5.183], [2.642, 8.007, 11.922], [8.363, 1.619, 7.526], [0.286, 5.98, 8.321], [9.724, 3.367, 10.419], [2.669, 10.062, 6.026], [7.305, 4.962, 11.868], [9.507, 0.617, 8.149], [7.537, 9.067, 8.781], [5.611, 6.534, 8.246], [2.092, 7.518, 6.013], [8.942, 9.605, 8.253], [4.738, 3.371, 6.379], [8.275, 1.431, 11.516], [9.992, 0.991, 9.634], [7.131, 2.637, 7.916], [1.788, 3.089, 7.438], [8.897, 5.225, 12.023], [5.706, 2.26, 7.149], [6.842, 6.506, 6.017], [4.483, 7.198, 13.451], [3.987, 0.688, 8.985], [9.752, 1.832, 10.966], [3.861, 6.943, 11.97], [4.947, 7.041, 10.781], [3.428, 5.381, 11.936], [1.797, 9.943, 10.388], [4.358, 9.424, 10.447], [2.436, 0.198, 12.816], [1.731, 1.687, 13.021], [10.069, 4.832, 10.992], [1.808, 2.898, 5.801], [3.081, 8.616, 6.66], [0.04, 0.353, 19.24], [1.998, 9.016, 24.835], [8.897, 5.447, 21.256], [5.498, 9.014, 24.831], [7.235, 0.344, 19.168], [0.266, 6.982, 20.751], [8.967, 7.974, 20.965], [3.749, 2.616, 24.398], [1.964, 2.85, 20.844], [3.789, 1.883, 20.744], [8.652, 8.822, 14.366], [2.944, 6.231, 18.892], [3.751, 4.086, 23.007], [7.25, 4.085, 23.016], [5.709, 4.22, 19.203], [2.007, 6.573, 24.78], [0.36, 10.126, 15.406], [0.248, 4.089, 23.019], [7.247, 2.612, 24.402], [0.194, 8.347, 19.115], [5.524, 0.238, 21.166], [8.997, 6.572, 24.787], [3.593, 7.025, 20.74], [0.315, 1.68, 20.695], [5.278, 5.982, 18.204], [9.022, 6.635, 17.133], [1.924, 8.11, 20.987], [2.002, 3.764, 24.827], [7.252, 1.359, 22.816], [5.545, 9.499, 19.504], [3.756, 6.614, 22.821], [0.24, 1.363, 22.821], [2.048, 5.508, 21.132], [5.501, 5.203, 23.304], [0.246, 9.334, 23.022], [7.251, 6.612, 22.825], [9.516, 2.06, 16.763], [3.746, 9.334, 23.015], [8.996, 3.763, 24.835], [9.092, 4.222, 19.646], [1.854, 4.358, 19.255], [3.749, 7.865, 24.408], [1.806, 9.613, 19.135], [0.248, 7.867, 24.415], [8.998, 5.204, 23.311], [2.128, 0.334, 20.896], [5.499, 1.32, 24.767], [7.248, 7.864, 24.412], [3.747, 1.359, 22.816], [8.924, 0.174, 21.183], [7.25, 9.331, 23.017], [5.499, 6.57, 24.781], [9.026, 9.451, 19.508], [0.246, 2.616, 24.405], [7.612, 2.84, 18.84], [5.499, 10.448, 23.298], [0.25, 6.615, 22.83], [8.996, 9.015, 24.839], [1.996, 10.451, 23.304], [5.495, 3.762, 24.828], [7.207, 6.823, 20.763], [3.927, 6.502, 15.918], [5.701, 2.807, 20.792], [0.118, 5.556, 19.382], [1.996, 1.324, 24.772], [8.996, 10.452, 23.305], [7.31, 1.624, 20.755], [2.001, 5.205, 23.305], [3.697, 8.696, 19.374], [8.994, 1.321, 24.778], [9.017, 2.758, 21.052], [5.519, 5.474, 21.024], [0.194, 3.075, 19.115], [9.596, 4.686, 15.218], [0.981, 1.534, 16.396], [7.502, 5.496, 19.125], [3.774, 3.604, 19.483], [10.305, 5.91, 16.137], [6.884, 1.255, 16.284], [2.354, 2.989, 17.321], [1.074, 5.194, 17.087], [10.328, 8.868, 14.343], [3.793, 7.302, 17.47], [0.474, 7.257, 14.952], [5.507, 8.026, 20.924], [4.867, 4.34, 14.569], [2.347, 8.284, 17.302], [7.267, 8.251, 19.13], [6.627, 5.826, 13.041], [8.716, 10.039, 17.416], [5.424, 5.912, 14.455], [2.164, 0.492, 17.701], [6.616, 6.293, 15.696], [5.223, 3.118, 17.478], [5.291, 8.417, 17.442], [4.374, 0.893, 18.978], [8.092, 1.224, 17.438], [6.952, 6.928, 17.571], [1.429, 1.976, 14.554], [0.414, 9.094, 12.591], [3.852, 1.941, 17.411]]}, "structure_after_r2SCAN": {"cell_angstrom": [10.5, 10.5, 30.0], "elements": "O Si O Si O O Si Si O Si O Si O O O O Si O O O O Si Si O O O Si O O O O O Si O O O O Si O O O O Si O O Si Si Si O O O Si O O Si O O O O O O Si Si O O O O O Si Si Si Si O O O O O Hf O Hf O Hf O O O O Hf O O O Hf O O O Hf Hf O O O O O Hf O O O Hf O O O O O Hf Hf Hf Hf Hf Hf O O Hf O O O O Hf Hf O Hf O O Hf O Hf O O O O Hf Hf Hf O O O O O O Sc O O Mo O O O Mo Mo O O O O O O O Mo O O O O O Mo Sc O O Mo", "tags": "11000111100000111010100001100110101010001001010000001100100111111111110012121112111122121221121111122122122212211212212221221212222211112212121111111111111111111111111111111", "positions_angstrom": [[4.206, 0.868, 15.906], [6.924, 2.168, 11.072], [5.775, 4.204, 5.421], [0.482, 7.724, 6.065], [7.397, 4.171, 7.431], [2.74, 3.747, 9.87], [5.238, 0.221, 10.028], [1.888, 9.357, 11.909], [6.856, 3.452, 12.039], [7.151, 4.893, 5.984], [1.87, 5.605, 8.3], [2.647, 4.184, 8.31], [4.549, 8.046, 6.323], [10.038, 4.964, 7.296], [6.965, 2.624, 9.514], [6.892, 5.357, 10.324], [6.174, 6.681, 9.771], [0.224, 9.252, 5.52], [7.386, 7.797, 9.753], [6.677, 8.81, 7.435], [5.583, 1.264, 11.213], [1.114, 0.074, 5.973], [10.056, 5.0, 5.665], [2.691, 8.866, 8.226], [0.391, 0.531, 7.341], [1.032, 4.748, 11.735], [2.499, 4.108, 11.441], [0.072, 7.45, 7.64], [1.223, 1.496, 5.192], [10.164, 5.883, 9.79], [0.362, 1.535, 12.123], [8.544, 4.627, 5.161], [3.104, 9.836, 9.443], [0.797, 4.043, 5.185], [2.68, 2.753, 12.292], [3.434, 2.932, 5.476], [6.693, 10.314, 9.446], [5.918, 7.465, 6.954], [4.088, 4.281, 7.575], [10.306, 6.548, 5.183], [2.633, 7.913, 11.865], [8.363, 1.619, 7.526], [0.286, 5.98, 8.321], [9.75, 3.344, 10.474], [2.669, 10.062, 6.026], [7.343, 4.968, 11.828], [9.507, 0.617, 8.149], [7.537, 9.067, 8.781], [5.611, 6.534, 8.246], [2.092, 7.518, 6.013], [8.942, 9.605, 8.253], [4.738, 3.371, 6.379], [8.281, 1.396, 11.51], [10.003, 0.991, 9.628], [7.131, 2.637, 7.916], [1.788, 3.089, 7.438], [8.926, 5.253, 12.016], [5.706, 2.26, 7.149], [6.842, 6.506, 6.017], [4.44, 7.117, 13.463], [3.979, 0.684, 9.01], [9.764, 1.798, 10.982], [3.872, 6.872, 11.958], [4.974, 7.019, 10.788], [3.486, 5.298, 11.897], [1.781, 9.886, 10.373], [4.359, 9.406, 10.454], [2.457, 0.099, 12.778], [1.766, 1.593, 12.992], [10.106, 4.819, 11.01], [1.808, 2.898, 5.801], [3.081, 8.616, 6.66], [0.214, 0.004, 19.233], [2.187, 8.671, 24.809], [9.097, 5.092, 21.215], [5.687, 8.669, 24.805], [7.399, -0.012, 19.139], [0.463, 6.63, 20.72], [9.157, 7.621, 20.938], [3.938, 2.272, 24.372], [2.148, 2.517, 20.83], [3.982, 1.544, 20.73], [8.713, 8.756, 14.407], [3.1, 5.916, 18.856], [3.94, 3.741, 22.981], [7.44, 3.74, 22.99], [5.886, 3.88, 19.176], [2.196, 6.228, 24.754], [0.507, 9.964, 15.384], [0.437, 3.744, 22.993], [7.437, 2.267, 24.376], [0.387, 8.005, 19.089], [5.707, -0.103, 21.143], [9.187, 6.227, 24.761], [3.769, 6.696, 20.732], [0.508, 1.339, 20.674], [5.438, 5.633, 18.158], [9.104, 6.141, 17.017], [2.1, 7.765, 21.0], [2.191, 3.42, 24.801], [7.442, 1.015, 22.79], [5.727, 9.141, 19.485], [3.946, 6.269, 22.795], [0.43, 1.018, 22.795], [2.243, 5.17, 21.106], [5.69, 4.858, 23.278], [0.435, 8.99, 22.996], [7.44, 6.268, 22.799], [9.667, 1.77, 16.735], [3.936, 8.989, 22.989], [9.186, 3.419, 24.809], [9.29, 3.874, 19.596], [2.047, 3.989, 19.23], [3.939, 7.52, 24.382], [1.984, 9.305, 19.076], [0.437, 7.523, 24.389], [9.188, 4.86, 23.285], [2.324, 0.008, 20.865], [5.689, 0.976, 24.741], [7.438, 7.52, 24.386], [3.936, 1.014, 22.79], [9.094, -0.177, 21.156], [7.44, 8.987, 22.991], [5.689, 6.225, 24.755], [9.21, 9.091, 19.486], [0.436, 2.272, 24.379], [7.826, 2.46, 18.802], [5.688, 10.103, 23.272], [0.44, 6.27, 22.804], [9.186, 8.671, 24.813], [2.186, 10.107, 23.278], [5.685, 3.417, 24.802], [7.4, 6.466, 20.736], [4.004, 6.241, 15.899], [5.905, 2.461, 20.754], [0.325, 5.199, 19.339], [2.186, 0.98, 24.746], [9.186, 10.107, 23.279], [7.505, 1.268, 20.727], [2.191, 4.86, 23.279], [3.862, 8.366, 19.384], [9.184, 0.976, 24.752], [9.214, 2.417, 21.008], [5.705, 5.133, 21.002], [0.403, 2.717, 19.071], [9.86, 4.392, 14.947], [1.139, 1.334, 16.374], [7.674, 5.132, 19.104], [3.966, 3.279, 19.487], [10.442, 5.595, 15.977], [7.071, 0.906, 16.251], [2.571, 2.723, 17.311], [1.204, 4.901, 16.934], [10.388, 8.73, 14.341], [3.931, 7.006, 17.469], [0.514, 7.097, 14.919], [5.702, 7.677, 20.899], [5.002, 4.215, 14.429], [2.514, 8.035, 17.296], [7.454, 7.884, 19.098], [6.635, 5.871, 12.949], [8.901, 9.707, 17.4], [5.459, 5.823, 14.393], [2.309, 0.238, 17.686], [6.669, 6.196, 15.616], [5.428, 2.753, 17.476], [5.436, 8.098, 17.449], [4.54, 0.547, 18.953], [8.27, 0.892, 17.414], [7.112, 6.568, 17.542], [1.523, 1.863, 14.539], [0.417, 8.991, 12.576], [4.029, 1.608, 17.394]]}, "run_times": ["melt and quench of 2 cells with the learned potential PET-MAD, 64 runs (173 atoms): 3,276 to 6,754 s each on 4 vCPUs (AMD EPYC).", "r²SCAN relaxation, 128 runs (173 atoms): 110 to 1,056 s each on 16 vCPUs (AMD EPYC, Intel Xeon).", "HSE06 single point, 4 runs (173 atoms): 512 to 878 s each on 16 vCPUs (AMD EPYC, Intel Xeon)."]}